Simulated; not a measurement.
{"formula": "MgO", "space_group": "Fm-3m", "property": "point defect", "of": {"defect": "Ga on Mg's site"}, "method": {"name": "HSE06 supercell at one k-point, with the atoms relaxed from where r²SCAN left them after a search in PBEsol, and corrected for its size, with r²SCAN's changes of energy in a larger supercell of 160 atoms", "program": "VASP 6.6.1, with our DFT code for the band gap and the permittivities, and pydefect 0.10.1 for the correction", "known_error": "Twenty donors' levels were 0.13 eV from measured ones on average, but the eight deeper than 0.1 eV were 0.3 off and the worst 1.2; those tests had no larger supercell and no relaxation in the hybrid. This method failed a later check on impurities of many sorts, though it would have passed without the cases in Ge. It missed 11 of 52 measured levels, and we allowed at most a fifth. With each missed one put at a band edge, it was off by 17% of the gap on average, and a guess of mid-gap by 24%. That leaves out 54 more, which it hadn't settled or hadn't been run for. Of the 33 in hosts other than Ge it missed 2, and was off by 9%, against that guess's 24%."}, "notes": ["Charges from +1 to −1 were calculated, in a supercell of 78 atoms whose images lie 9.9 Å apart. There, at one mean-value k-point, away from Γ, VASP relaxed ten defect structures with PBEsol, and then, with r²SCAN, the best at each charge that the defect held. A relaxation stops, often at its first step in the second functional, once it is predicted to gain under 4 meV more in the first or 8 meV in the second, and that gain is counted. One that runs out of steps may have up to 50 meV left. The size correction (after Kumagai and Oba) uses a static permittivity of 9.8.", "Only the nearest neighbours are listed, so longer bonds may be left out.", "The remaining notes are on the crystal's structure and ground state.", "The gap in r²SCAN is typically 20 to 30% too narrow, by our tests."], "caution": "Some of these results are doubtful; see the notes after them.", "structure": {"cell": {"a": 4.204}, "sites": [["Mg", "4a", 0, 0, 0], ["O", "4b", 0.5, 0.5, 0.5]], "relaxed_in": "r²SCAN", "starting_structure": "a measured one from the Crystallography Open Database"}, "values": {"host_band_gap_eV": 6.54, "stable_charges": [1, -1], "further_charges_may_be_stable": true, "transition_levels": [{"charges": "+1/-1", "above_valence_band_eV": 5.66, "below_conduction_band_eV": 0.88}]}, "ground_state": {"method": "r²SCAN", "program": "our DFT code", "energy_above_hull_meV_per_atom": 0, "magnetic_order": "none"}, "notes_on_the_results": {"notes": ["VASP then relaxed the perfect cell and four of the defect's structures in HSE06, on the same lattice. The perfect cell's atoms hardly moved. The valence-band top is the perfect cell's highest level, moved by r²SCAN's step from its k-point to the true top, and the gap of 6.5 eV is HSE06's by our DFT code.", "With r²SCAN, VASP also relaxed the states that are stable or nearly so in a larger supercell, of 160 atoms whose images lie 12.6 Å apart, and corrected them likewise. That changed their energies by −0.02 eV at +1, +0.01 eV at 0 and −0.02 eV at −1. HSE06 wasn't run in that cell, and its energies at those charges are given the same changes.", "As the Fermi level rises through the gap, the defect's charge goes from +1 to −1. (+1/−1) lies 5.66 eV above the valence-band top and 0.88 eV below the conduction-band bottom. It takes more than one electron at once (negative U), and there the charge 0 lies 0.21 eV higher.", "Counting from the valence-band top, the study from r²SCAN's energies, in the same gap, has (+1/0) at 4.83 eV. That study's energy at a charge of 0 isn't plain r²SCAN's, whose self-interaction tends to spread a carrier. The trapped electron's energy is taken from its orbital, as calculated in the same structure without that carrier. Not all of that study's levels are settled.", "At a charge of +1, it has 6 O at 2.02 Å, where Mg had 6 O at 2.10 Å. At a charge of −1, it has 6 O at 2.30 Å, where Mg had 6 O at 2.10 Å.", "The defect's own relaxation in HSE06 gained 0.01 eV at +1, 0.01 eV at 0 and 0.01 eV at −1. With self-interaction taken out, the study in r²SCAN traps an electron 1.71 eV from the conduction-band bottom, at a charge of 0. Methods can differ by half an eV or more on such a carrier, even on one structure.", "The following capture's numbers are only for information, and aren't settled, since one of its two states isn't counted as stable. At a charge of −1 the defect can capture a hole from the valence-band top, which frees 5.45 eV. The atoms then move, by 1.4 amu^½ Å in mass-weighted distance, and give 1.40 eV to phonons, so the emission peaks at 4.05 eV. Of that relaxation, 0.51 eV is the correction for the cell's size, mostly for the ions' polarisation beyond it. The motion and its forces are only those within the cell. By the forces that set off that motion, the phonons' mean energy is 72 meV, and so the Huang–Rhys factor is 20. That makes the band 0.75 eV wide at half its height in the cold, and 0.79 eV at 300 K. The two states' parabolas cross 2.9 eV up, which is the classical barrier to capture without light. Any error in HSE06's gap passes into these energies. This capture is at the level (0/−1), 5.45 eV above the valence-band top and 1.09 eV below the conduction-band bottom. That isn't among the levels above, since the state at a charge of 0 misses being stable by 0.21 eV where it comes nearest. In that state, with one unpaired electron and 47% of the atoms' spin on one Ga, it has 6 O at 2.17 Å, where Mg had 6 O at 2.10 Å.", "No starting structure put a second electron into the first one's distortion, so a state with two may lie lower than any here, which would deepen its level or add one.", "HSE06 often makes so wide a gap too narrow, by a few tenths of an eV or, in the widest, by over 2 eV, so levels may lie further from one edge or both than is given, and one just inside the true gap may be missed.", "The functionals r²SCAN, HSE06 and DD-RSH-CAM agree that this defect can turn positive (a donor level), but not on whether it can also turn negative (an acceptor level): in r²SCAN it is stable at a charge of +1 and 0; in HSE06 and DD-RSH-CAM at +1 and −1. A level counts here however deep it is, and needn't dope the crystal. Further charges may be stable in each. The one level that can be compared is (+1/−1): HSE06 and DD-RSH-CAM put it 87% and 85% of the way up their gaps, and differ by 2% of the gap. Levels that aren't settled in r²SCAN are left out of this comparison, and the functionals may differ more on those. These results aren't independent: each hybrid starts from r²SCAN's structures and spins and tries no other charge, and r²SCAN takes HSE06's band edges.", "Across a series of dopants on Mg's site in this crystal, r²SCAN and HSE06 mostly agree on the trend of the levels that both give as values. Among 6 dopants, 26 pairs of those levels have the same charges and lie at least 5% of the gap apart in some functional, and both put 25 of these pairs in the same order. That leaves out any level that one of them doesn't settle, on which they may agree less. On whether a dopant can turn positive, negative, both or neither anywhere in the gap, they agree for 7 of the 9 whose stable charges both give. DD-RSH-CAM has too few of those levels to be compared.", "The remaining notes are on the crystal's structure and ground state.", "Learned potentials relaxed some other structures of this formula and put them higher, and DFT didn't calculate them, so one may still be lower."]}, "run_times": {"this_property": ["Our DFT code, r²SCAN single point (2 atoms, 8×8×8 k-mesh): 4 s on 4 vCPUs (Intel Xeon).", "Our DFT code, HSE06 single point (2 atoms, 7×7×7 k-mesh): 2 s on 16 vCPUs (Intel Xeon).", "Our DFT code, r²SCAN single point with band energies (2 atoms, 10×10×10 k-mesh, bands at 4 k-points): 6 s on 4 vCPUs (Intel Xeon).", "Our DFT code, r²SCAN DFPT Γ-point phonons, permittivity and Born charges with their ground state (2 atoms, 8×8×8 k-mesh, further k-points of its own for the field's response): 7 s on 4 vCPUs (Intel Xeon).", "pydefect, finite-size charge corrections, 19 runs: 2 to 4 s each on 4 vCPUs (AMD EPYC), summing to 60 s.", "Its runs, timed or not, include those on the perfect crystal, and the semilocal search for the defect's structures."]}}